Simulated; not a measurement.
{"formula": "ScAlO3", "space_group": "Pnma", "property": "the elastic constants, and the bulk, shear and Young's moduli", "method": {"name": "small strains, starting from the crystal as relaxed in r²SCAN+D3", "program": "our DFT code", "run_in": "r²SCAN+D3", "as_run": ["Our DFT code strained the relaxed crystal, in r²SCAN+D3."], "in_general": "The cell is strained slightly along each independent direction, its atoms are relaxed, and the elastic constants are read from the stresses, in the ground state's own method and magnetic order. The moduli are Hill's means for a dense polycrystal at 0 K. They say how a perfect crystal gives at first, and nothing of when it yields or breaks. Our DFT code, VASP or ABINIT gives the forces and stresses, and our own scripts fit the constants to them. Outside our DFT code they also relax the atoms, and they correct VASP's stress for its cutoff."}, "notes": ["Our DFT code strained the relaxed crystal, in r²SCAN+D3."], "structure": {"cell": {"a": 5.211, "b": 7.18, "c": 4.913}, "sites": [["Sc", "4c", 0.07, 0.25, 0.4784], ["Al", "4a", 0, 0, 0], ["O", "4c", 0.456, 0.25, 0.6204], ["O", "8d", 0.1945, 0.5614, 0.691]], "relaxed_in": "r²SCAN+D3", "starting_structure": "a measured one from the Crystallography Open Database"}, "values": {"bulk_modulus_in_GPa": 234, "shear_modulus_in_GPa": 135, "Young's_modulus_in_GPa": 341}, "notes_on_the_results": {"notes": ["Elastic constants in GPa (atoms relaxed under strains of about 1%, x along a and y in the plane of a and b): C₁₁ = 468, C₁₂ = 162, C₁₃ = 144, C₂₂ = 338, C₂₃ = 142, C₃₃ = 419, C₄₄ = 131, C₅₅ = 124, C₆₆ = 172.", "A polycrystal, by Hill's mean: bulk modulus 234 GPa, shear modulus 135 GPa, Young's modulus 341 GPa, Poisson's ratio 0.26."]}, "run_times": {"this_calculation": ["Our DFT code, r²SCAN+D3 relaxation in a fixed cell for the elastic constants, 7 runs (20 atoms, 96 k-points): from 4 s (1 step) to 25 s (5 steps) on 16 vCPUs, summing to 2.0 min."]}}